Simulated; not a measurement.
{"formula": "KYB12", "space_group": "Fm-3m", "property": "optical response and colour of a metal", "method": {"name": "r²SCAN", "program": "dft", "known_error": "In our tests on 21 metals, its reflectance near 633 nm missed the measured one by 4 percentage points in the median, but by 19 to 28 in copper, TiN and AuAl₂, and in an earlier test by 38 in VN."}, "notes": ["The spectrum is that of independent particles, without local fields or spin–orbit coupling. The free electrons' damping isn't calculated, but taken as 0.1 eV. The transitions between bands are smeared by 0.1 eV, and their lifetimes, which would smooth peaks and dips, are left out.", "A reflectance is a flat surface's at normal incidence, and the colour is that of its mirror reflection in daylight. They and ε are means over polarisations. The film is free-standing and has that mean ε, and the sunlight is AM1.5G. The sphere is far smaller than the wavelength, and a value for a range is a mean over photon energy.", "The lowest plasmon is taken as the first energy at which ε₁ rises through zero with an ε₂ under 2, or under 5 if that zero is sharp. The strongest peak of energy loss can lie far higher."], "caution": "The crystal's structure or ground state is in some doubt; see the notes after the results.", "values": {"unscreened_plasma_energy_of_free_electrons_eV": 1.7, "lowest_plasmon_eV": 0.55, "interband_onset_eV": 2.01, "width_of_clear_window_above_plasmon_eV": 1.46, "reflectance_percent": {"450 nm": 33, "550 nm": 35, "633 nm": 31, "650 nm": 30}, "permittivity_at_633_nm": {"ε1": 12, "ε2": 0.71}, "interband_ε2": {"0.5 eV": 0.01, "0.75 eV": 0.02, "1 eV": 0.04, "1.25 eV": 0.07, "1.5 eV": 0.12, "2 eV": 0.91, "3 eV": 8.1, "5 eV": 7.6}, "colour_CIELAB": {"L*": 65, "a*": -3, "b*": 1, "C*": 3}, "sunlight_absorbed_by_an_opaque_piece_percent": 72, "daylight_through_a_10_nm_film_percent": 51, "absorption_of_a_small_sphere_in_water_um2_per_um3": {"400 to 700 nm": 5.2, "700 to 1350 nm": 0.25}, "mean_interband_ε2_from_800_to_2500_nm": 0.05}, "structure": {"cell": {"a": 8.295}, "sites": [["K", "4a", 0, 0, 0], ["Y", "4b", 0.5, 0.5, 0.5], ["B", "48g", 0.1011, 0.25, 0.25]], "relaxed_in": "r²SCAN", "starting_structure": "a calculated one from the Alexandria database"}, "ground_state": {"method": "r²SCAN", "program": "dft", "energy_above_hull_meV_per_atom": 0, "magnetic_order": "none"}, "notes_on_the_results": {"notes": ["With the transitions between bands, the lowest plasmon lies at 0.55 eV, where the mean ε₁ rises through zero and ε₂, with the free electrons' part, is 1.7.", "Up to 8 eV, the mean ε₂ of the transitions between bands has local peaks of 9.8 at 3.6 eV and 8.5 at 5.5 eV. It first reaches 1 at 2.01 eV. It stays under 1 from the plasmon up to 2.01 eV, which is a clear window of 1.46 eV.", "The absorption of a small sphere of it in water has no strong, clear peak between 0.5 and 5 eV, but rises to 35 μm² per μm³ by 5 eV. The sphere's plasmon needs ε₁ near −3.5 and a small ε₂.", "The remaining notes are on the crystal's structure and ground state.", "The ground state's bands, in r²SCAN, touch or overlap only slightly, and that functional can close a real gap."]}, "run_times": {"this_property": ["r²SCAN single point with independent-particle optics (14 atoms, 432 k-points, 82 bands, k·p interpolation between the k-points): 17 s on 4 vCPUs (AMD EPYC)."]}}